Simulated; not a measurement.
{"formula": "HgInPSe", "space_group": "R3m", "property": "piezoelectric response", "method": {"name": "r²SCAN+rVV10, from the Berry phases and stresses of strained cells, the Born charges and the vibrations at Γ, at 0 K, with the response to a field in r²SCAN", "program": "dft", "known_error": "In our tests of r²SCAN on three crystals like wurtzite, d₃₃ was 2 to 20% from the measured one, and a soft crystal's coefficients, or those whose electrons' and atoms' parts largely cancel, can be much further off."}, "notes": ["The coefficients are the independent ones of one domain, in Voigt's notation, with x along a and y in the plane of a and b. e is for a held strain, and d for a free crystal.", "The values leave out spin–orbit coupling.", "The remaining notes are on the crystal's structure and ground state.", "The ground state's two gaps alone don't show whether spin–orbit coupling has inverted the bands."], "caution": "Some of these results are doubtful; see the notes after them.", "values": {"largest_longitudinal_e_C_per_m2": null, "largest_longitudinal_d_pC_per_N": null, "largest_shear_d_pC_per_N": null, "size_of_hydrostatic_d_pC_per_N": null, "largest_longitudinal_g_mV_m_per_N": null, "largest_thickness_coupling_k2_percent": null, "largest_shear_thickness_coupling_k2_percent": null, "largest_clamped_film_e31f_C_per_m2": null, "largest_harvesting_figure_GPa": null, "e_C_per_m2": null, "d_pC_per_N": null}, "structure": {"cell": {"a": 4.213, "c": 21.064}, "sites": [["Hg", "3a", 0, 0, 0], ["In", "3a", 0, 0, 0.4868], ["P", "3a", 0, 0, 0.1171], ["Se", "3a", 0, 0, 0.6111]], "relaxed_in": "r²SCAN+rVV10", "starting_structure": "a calculated one, made by putting other elements into a structure from the Materials Project or the Crystallography Open Database and relaxing it with the learned potential PET-OMat"}, "ground_state": {"method": "r²SCAN+rVV10", "program": "dft", "energy_above_hull_meV_per_atom": 29, "magnetic_order": "none"}, "notes_on_the_results": {"notes": ["The numbers that follow are only as calculated, and are too unsure to count as results. In r²SCAN+rVV10 the least direct gap is only 0.24 eV, under our limit of 0.3 eV, below which the response to a field may not be converged.", "Piezoelectric stress coefficients, with x along a and y in the plane of a and b: e₁₅ = 0.07, e₂₂ = −0.04, e₃₁ = 0.07 and e₃₃ = 0.43 C/m². Strain coefficients, for a free crystal, as calculated but too unsure to count: d₁₅ = 5.4, d₂₂ = −1.7, d₃₁ = −0.9 and d₃₃ = 4.4 pC/N.", "Elastic constants, with the atoms free and no field: C₁₁ = 94.5, C₁₂ = 42.3, C₁₃ = 42.5, C₃₃ = 115, C₄₄ = 19.3 and C₁₄ = −8.8 GPa.", "The longitudinal e is largest in size along c, at +0.43 C/m². Of that, −0.80 comes from the electrons with the atoms held, and +1.23 from the atoms' shifts, to which the vibration at 196 cm⁻¹ (60% Se and 39% In, by kinetic energy) gives +0.82.", "A plate's most nearly longitudinal thickness vibration has a coupling k² of up to 1.2%, with the plate's normal along c. Along it, the static permittivity with the cell held is 15.5, and the stiffness against stretching is 115 GPa. A shear thickness vibration's k² is up to 0.4%, with the normal along (x, y, z) = (0.00, 0.79, 0.62). Its motion is along (x, y, z) = (0.00, −0.61, 0.79), with an e of 0.14 C/m² in size and a stiffness at zero field of 28.5 GPa. The static permittivity along that normal is 18.0.", "In a film that its substrate holds in the plane, the transverse coefficient e₃₁,f, which is the charge on its faces for a stretch in the plane, is up to 0.12 C/m² in size, with the film's normal along (x, y, z) = (0.00, −0.90, 0.44). With that normal, e₃₁,f is −0.12 C/m² for a stretch along (x, y, z) = (1.00, 0.00, 0.00), against −0.01 for one across that. Of the −0.12, +0.81 comes from the electrons with the atoms held, and −0.93 from the atoms' shifts. The harvesting figure e₃₁,f²/ε is up to 0.1 GPa, with the normal along (x, y, z) = (0.00, −0.84, 0.54), where the film's relative permittivity is 18.4.", "In size, the largest longitudinal d is 4.4 pC/N, along c. The largest voltage coefficient g of a plate with electrodes on its faces, which is d over the free crystal's permittivity, both along its normal, is 31.5 mV m/N, along c. The largest shear coefficient of any cut is 6.4 pC/N in size, with the field along a, and the shear in a plane that contains the field. The hydrostatic coefficient, which is the polarisation that an equal pressure on all sides gives, is 2.6 pC/N in size. For a field along the polar axis, in whichever sense gives the larger result, the least of the three principal strain coefficients is −0.9 pC/N.", "The remaining notes are on the crystal's structure and ground state.", "In r²SCAN+rVV10, a gap as narrow as this crystal's is often half the real one, or less."]}, "run_times": {"this_property": ["r²SCAN+rVV10 finite-difference Γ-point phonons with their ground state (4 atoms, 392 k-points): 57 s on 16 vCPUs (Intel Xeon).", "r²SCAN DFPT permittivity and Born charges with their ground state (4 atoms, 392 k-points, 3,136-point k-mesh for the density and further k-points of its own for the field's response): 47 s on 16 vCPUs (AMD EPYC).", "r²SCAN+rVV10 single point with Berry-phase polarisation (4 atoms, 11×11×11 k-mesh): 2.7 min on 4 vCPUs (Intel Xeon).", "r²SCAN+rVV10 single point with Berry-phase polarisation, 4 runs (4 atoms, 11×11×11 k-mesh): 32 to 86 s each on 16 vCPUs, summing to 3.2 min.", "Together these used 90 vCPU-minutes."]}}